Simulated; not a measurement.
{"formula": "BaSb", "space_group": "P-6m2", "property": "large polarons", "method": {"name": "r²SCAN+rVV10, by Fröhlich's model and Feynman's solution of it, from the band masses, the Born charges and the vibrations at Γ, with the response to a field in r²SCAN", "program": "dft", "known_error": "In our tests on six simple semiconductors and halides, the electrons' coupling lay within 20% of the value that follows from measurements in five (listed by Devreese, arXiv:cond-mat/0004497) and was half of it in CuCl (whose measured phonon we took from memory), and holes, edges of d or f bands and compounds of Pb, Bi or Po weren't tested."}, "notes": ["Spin–orbit coupling is left out. Where an edge is made of the levels of Sb, other than s levels, it can change that carrier's mass severalfold, and the other values change with the mass.", "Masses are in electron masses, at the polar phonons' energy from each band edge, and α is the Fröhlich coupling. The model leaves out short-range forces, which can trap a carrier whatever its α.", "The remaining notes are on the crystal's structure and ground state.", "With spin–orbit coupling a gap in r²SCAN+rVV10 is usually too narrow, so it needn't be nearer the real one than the gap without."], "caution": "Some of these results are doubtful; see the notes after them.", "values": {"electron_frohlich_coupling": 0.566, "electron_polaron_binding_meV": 8.9, "electron_polaron_mass_m_e": 0.15, "hole_frohlich_coupling": 0.875, "hole_polaron_binding_meV": 14, "hole_polaron_mass_m_e": 0.76, "mean_longitudinal_polar_phonon_meV": 15}, "structure": {"cell": {"a": 5.434, "c": 6.685}, "sites": [["Ba", "1a", 0, 0, 0], ["Ba", "1d", "1/3", "2/3", 0.5], ["Sb", "2i", "2/3", "1/3", 0.2238]], "relaxed_in": "r²SCAN+rVV10", "starting_structure": "a calculated one from the Alexandria database"}, "ground_state": {"method": "r²SCAN+rVV10", "program": "dft", "energy_above_hull_meV_per_atom": 24, "magnetic_order": "none"}, "notes_on_the_results": {"notes": ["ε∞ is 10.13 and ε₀ is 14.5, and 1/ε∞ − 1/ε₀, as a mean over directions, is 0.0339. The longitudinal polar modes that screen most lie between 11 and 18 meV.", "Electrons, at A: the conductivity mass is 0.13, and α uses ⟨√m⟩² = 0.24. Summed over the polar modes, α is 0.57, and with a mean phonon of 16 meV the length √(ħ/2mω) is 32.1 Å. The polaron is bound by 8.9 meV, and its mass is 0.15. With the band's anisotropy, the coupling is taken to add to the polaron's mass as α = 0.81 would in a round band. By direction and band, the masses run from about 0.049 to 0.90 or more, so one mass stands for them only roughly.", "Holes, at Γ: the conductivity mass is 0.66, and α uses ⟨√m⟩² = 0.68, over 2 bands. Summed over the polar modes, α is 0.88, and with a mean phonon of 15 meV the length √(ħ/2mω) is 19.2 Å. The polaron is bound by 13.5 meV, and its mass is 0.76. By direction and band, the masses run from about 0.40 to 1.3 or more, so one mass stands for them only roughly.", "With so narrow a calculated gap, ε∞ and a light band's mass can be far off, and the polarons' values with them.", "The remaining notes are on the crystal's structure and ground state.", "Another structure of this formula, one from OQMD in space group P-62m, lies 22 meV per atom below the crystal.", "In r²SCAN+rVV10, a gap as narrow as this crystal's is often half the real one, or less."]}, "run_times": {"this_property": ["r²SCAN+rVV10 finite-difference Γ-point phonons with their ground state (4 atoms, 180 k-points): 13 s on 16 vCPUs (AMD EPYC).", "r²SCAN DFPT permittivity and Born charges with their ground state (4 atoms, 180 k-points, 2,700-point k-mesh for the density and further k-points of its own for the field's response): 5.7 min on 4 vCPUs (AMD EPYC).", "r²SCAN+rVV10 single point with band energies, 2 runs (4 atoms, 180 k-points, bands at 42 k-points): 20 to 23 s each on 4 vCPUs (Intel Xeon).", "Together these used 29 vCPU-minutes."]}}